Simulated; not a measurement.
{"formula": "SrCu4BiP2", "space_group": "P4/mmm", "property": "orbital make-up of the electronic states", "method": {"name": "r²SCAN, with Löwdin's projections of the states", "program": "our DFT code", "known_error": "In our tests on 61 crystals, our DFT code and VASP agreed within 0.05 eV on a centre and 1 point on a share nine times in ten, but another choice of orbitals often changes a share by 10 to 60% of itself, and typically moves a centre by 0.1 eV, or by 0.3 for an early metal's d and 0.7 for a metal's p."}, "notes": ["Our DFT code projects the states on free atoms' orbitals, made orthogonal by Löwdin's method, and our own script averages over energy, so counts and shares are approximate.", "A shell's centre is the mean energy of the middle 80% of its filled states, over all its element's atoms, and its marks are the means around their 10% and 90% points. Its count includes its share of the bonds, so a formally empty shell has one too.", "Energies are from the Fermi level, and states are counted down to −12 eV, or −17 for Bi 6s, Bi 6p and P 3p. A shell may have gaps between its marks, so its centre is a mean and needn't be a level. Weight in a distant band can pull a mark far out, and the centre too.", "Densities of states are of both spins, and are converged to about 5%, except beside narrow peaks and in dips. Those at the Fermi level are averaged over about 0.1 eV, so beside a steep edge they take in its tail.", "The rest of the states lies in shells that aren't named, such as most elements' outer s, or in no orbital, as between the atoms. Most metals' empty p shells aren't projected on, so their neighbours' counts and shares take in part of that weight.", "The empty d shell of Sr is projected on for the shares, and not for the counts.", "The d shell of Sr is wide enough to take in part of the neighbours' states, so its weight at the Fermi level can be too high.", "These states are calculated without spin–orbit coupling, which would split Bi 6p."], "values": {"filled_shells": {"Cu 3d": {"electrons_per_atom": 9.7, "centre_eV": -3.16, "lower_mark_eV": -4.5, "upper_mark_eV": -1.9}, "Bi 6s": {"electrons_per_atom": 1.8, "centre_eV": -11.17, "lower_mark_eV": -12.2, "upper_mark_eV": -5.7}, "Bi 6p": {"electrons_per_atom": 3.7, "centre_eV": -3.09, "lower_mark_eV": -5.6, "upper_mark_eV": -0.5}, "P 3p": {"electrons_per_atom": 4.4, "centre_eV": -3.45, "lower_mark_eV": -5.7, "upper_mark_eV": -0.6}}, "states_at_the_fermi_level_per_eV_per_atom": 0.3, "mean_states_per_eV_per_atom_in_ranges_from_the_fermi_level": {"−1.5 to 0 eV": 0.54, "−0.3 to 0 eV": 0.38, "0 to 0.3 eV": 0.28, "0 to 1.5 eV": 0.22}, "shares_at_the_fermi_level_percent": {"P 3p": 34, "Bi 6p": 26, "Cu 3d": 23, "Sr 4d": 5, "Bi 6s": 1, "the rest": 11}, "states_at_the_fermi_level_per_eV_per_atom_of_its_element": {"Sr 4d": 0.12, "Cu 3d": 0.14, "Bi 6s": 0.025, "Bi 6p": 0.63, "P 3p": 0.41}}, "structure": {"cell": {"a": 3.949, "c": 9.474}, "sites": [["Sr", "1a", 0, 0, 0], ["Cu", "4i", 0, 0.5, 0.2897], ["Bi", "1b", 0, 0, 0.5], ["P", "2h", 0.5, 0.5, 0.1718]], "relaxed_in": "r²SCAN", "starting_structure": "a calculated one from the Alexandria database"}, "ground_state": {"method": "r²SCAN", "program": "our DFT code", "energy_above_hull_meV_per_atom": 83, "magnetic_order": "none"}, "notes_on_the_results": {"notes": ["Within 1.5 eV of the Fermi level the density of states, per eV and atom and averaged over about 0.1 eV, is highest (0.84) at the lower end of that range. Within 1.5 eV of the Fermi level it is lowest (0.17) at +1.00 eV."]}, "run_times": {"this_property": ["Our DFT code, r²SCAN single point with density of states, 2 runs (8 atoms, 324 k-points, 2,023-point k-mesh for the density of states): 10 to 18 s each on 16 vCPUs (AMD EPYC).", "Of these, the runs added for the analysis of the shells (methods run: r²SCAN) used 4.8 vCPU-minutes.", "Of these, the runs added for the analysis of the Fermi level (methods run: r²SCAN) used 2.7 vCPU-minutes.", "A calculation may also rest on runs that weren't added for it."]}}